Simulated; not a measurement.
{"formula": "BaAuPuTe3", "space_group": "Cmcm", "property": "magnetic ordering temperature, exchange couplings and magnons", "method": {"name": "r²SCAN+rVV10 fit to collinear orders' energies, with a classical Monte Carlo", "program": "The DFT code and UppASD 6.0.2", "known_error": "Our tests had too few crystals with such spins to give its error."}, "notes": ["These values belong to the calculated collinear order, which may well not be the real one, and another order would have others.", "The couplings are from the energies of collinear orders, with the relaxed crystal held. 12 runs were made, in cells of up to 24 atoms. The k-meshes have 32 to 81 points.", "The Curie–Weiss temperature is much rougher than an ordering temperature, and can have the wrong sign where couplings compete.", "With the same couplings, quantum spins S would have mean-field and Curie–Weiss temperatures (S + 1)/S times as large as these classical ones.", "The remaining notes are on the crystal's structure and ground state.", "A partly filled 5f shell has several states in r²SCAN, and a calculation can end in one that is up to 0.1 eV per atom above the lowest, with another gap and another ranking of the magnetic orders.", "Without spin–orbit coupling, a narrow gap in r²SCAN+rVV10 of a compound of Sb, Te, Hg or Tl can be too wide as well as too narrow.", "r²SCAN+rVV10 can choose the wrong magnetic order, or give one to a crystal that really has none."], "caution": "Some of these results are doubtful; see the notes after them.", "structure": {"cell": {"a": 4.484, "b": 15.072, "c": 11.474}, "sites": [["Ba", "4c", 0, 0.2437, 0.25], ["Au", "4c", 0, 0.535, 0.25], ["Pu", "4a", 0, 0, 0], ["Te", "4c", 0, 0.9202, 0.25], ["Te", "8f", 0, 0.3584, 0.5545]], "relaxed_in": "r²SCAN+rVV10", "starting_structure": "a calculated one from the Alexandria database"}, "values": {"curie_temperature_K": null}, "ground_state": {"method": "r²SCAN+rVV10", "program": "dft", "energy_above_hull_meV_per_atom": 0, "magnetic_order": "ferromagnetic", "kind_of_order_is_decided_in_this_method": false}, "notes_on_the_results": {"notes": ["Because of the f moments of Pu, none of the figures below is given as a value.", "They are fitted to E = −Σ J e·e over pairs of unit vectors, so a positive J favours parallel spins. There are 4 couplings, out to 7.9 Å, which take in those of longer bonds. Of the couplings, 2 are too small to tell from none, and taken as none. The model lacks a coupling between spins two steps apart along a row of neighbours, at 9.0 Å, which no order in a merely doubled cell can show. The fit misses the energies by 0.16 meV per spin, where those energies span 14 meV per spin. So large a misfit could hide weak couplings that matter, so the results are rough. The spins are Pu 5.0 μB, by the orders' net moments. Spin–orbit coupling is left out, and the functional describes the f moments of Pu badly, so what follows may be far from the truth.", "The chief couplings in meV, each with the first atom's number of such neighbours: Pu–Pu +4.38 (2 at 4.48 Å), +2.54 (2 at 5.74 Å).", "All of one atom's couplings add up to: Pu +13.8 meV.", "In the model this order is stable against every small turn, so no spiral, canting or other order lies lower. But the coupling that the model lacks, two steps along a row, can turn such an order into a spiral, and usually lowers the ordering temperature. So a spiral isn't ruled out for the crystal.", "In a classical Monte Carlo (UppASD) it orders at 22 K, against 54 K in mean field. In one direction its order has next to no stiffness, since its layers or chains are hardly coupled or since couplings cancel, and a lone layer or chain of such spins never quite orders. So the Monte Carlo's figure is only an estimate: the temperature at which the order spreads across the finite sample that was simulated, or across one of its layers. Whether and where the real crystal orders would depend on its anisotropy and on quantum fluctuations, which are left out. The Curie–Weiss temperature is +54 K for these classical spins.", "Magnons, by UppASD's linear spin-wave theory without anisotropy: their band is 11 meV wide, and some spins twist almost freely, at least in one direction, so no stiffness is given for the long waves.", "The remaining notes are on the crystal's structure and ground state.", "The ground state's moments on plutonium are the spins alone, without the orbital moments that spin–orbit coupling brings. The real moments on plutonium, and their order, may be quite different, or they may vanish.", "The magnetic order is undecided, since the lowest states are too close to rank with confidence.", "The gap depends on the order: in r²SCAN+rVV10 and on the same k-points, another state, with opposed spins and no net moment, has a gap that is 0.12 eV wider."]}, "run_times": {"this_property": ["r²SCAN+rVV10 single point, 12 runs (spin-polarised): from 1.8 min (12 atoms, 81 k-points) to 9.6 min (24 atoms, 36 k-points) on 16 vCPUs, summing to 60 min.", "UppASD, classical Heisenberg Monte Carlo temperature scan with the model's ground state and spin waves (2 spins and 4 couplings per cell, supercells of some thousands of spins): 18 s on 16 vCPUs (AMD EPYC).", "Together these used 16 vCPU-hours."]}}